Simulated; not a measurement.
{"formula": "Ca3ZrSi2O9", "space_group": "P2_1/c", "property": "relaxed structure and ground state", "method": {"name": "PBEsol", "program": "dft", "in_general": "The crystal is relaxed with density functional theory in a plane-wave PAW code, using PBEsol, a GGA functional, with spin. DFT starts from a learned potential's guess (PET-MAD or PET-OMat) where that lies near the starting structure, and from the starting structure too where the guess goes far. A few collinear magnetic orders are tried wherever a moment survives, and the relaxation keeps the starting symmetry unless such an order lowers it. All this is at 0 K, for perfectly ordered crystals, without zero-point energy, spin–orbit coupling, a Hubbard U or long-range dispersion forces."}, "values": {"volume_Å3_per_atom": 12.93, "density_g_per_cm3": 3.52, "formation_energy_eV_per_atom": -3.206, "band_gap_eV": 4.62, "least_direct_gap_eV": 4.74, "magnetic_order": "none"}, "structure": {"cell": {"a": 7.355, "b": 10.164, "c": 10.381, "beta": 91.12}, "sites": [["Ca", "4e", 0.1179, 0.1737, 0.0892], ["Ca", "4e", 0.3638, 0.0788, 0.3879], ["Ca", "4e", 0.3734, 0.697, 0.3997], ["Zr", "4e", 0.1226, 0.5652, 0.1146], ["Si", "4e", 0.167, 0.6234, 0.6831], ["Si", "4e", 0.4003, 0.1354, 0.8096], ["O", "4e", 0.0853, 0.0061, 0.2529], ["O", "4e", 0.0956, 0.1104, 0.5116], ["O", "4e", 0.1057, 0.7358, 0.2448], ["O", "4e", 0.1417, 0.6212, 0.5291], ["O", "4e", 0.3035, 0.5007, 0.2639], ["O", "4e", 0.3435, 0.608, 0.0156], ["O", "4e", 0.3552, 0.2336, 0.2248], ["O", "4e", 0.3789, 0.1691, 0.9604], ["O", "4e", 0.384, 0.6054, 0.7279]], "relaxed_in": "PBEsol", "starting_structure": "a measured one from the Crystallography Open Database", "before_relaxation": {"space_group": "P2_1/c", "cell": {"a": 7.36, "b": 10.177, "c": 10.451, "beta": 90.87}, "sites": [["Ca", "4e", 0.1198, 0.1744, 0.0884], ["Ca", "4e", 0.3699, 0.0807, 0.3845], ["Ca", "4e", 0.3753, 0.693, 0.4006], ["Zr", "4e", 0.1245, 0.5629, 0.1148], ["Si", "4e", 0.166, 0.624, 0.6811], ["Si", "4e", 0.4, 0.135, 0.8074], ["O", "4e", 0.0825, 0.0033, 0.2541], ["O", "4e", 0.0976, 0.1113, 0.5056], ["O", "4e", 0.1069, 0.7366, 0.2432], ["O", "4e", 0.1391, 0.6206, 0.531], ["O", "4e", 0.3119, 0.501, 0.2603], ["O", "4e", 0.3404, 0.609, 0.0117], ["O", "4e", 0.3557, 0.2356, 0.2253], ["O", "4e", 0.3791, 0.1636, 0.9566], ["O", "4e", 0.3824, 0.6058, 0.7243]]}}, "measured": ["Measured at an unlisted temperature: a = 7.360 Å, b = 10.177 Å, c = 10.451 Å and β = 90.87° (Journal of Solid State Chemistry, 1995; COD 9012205). The relaxed volume is 0.9% smaller. In the measured cell, the relaxed fractional coordinates put every atom within 0.08 Å of its measured place."], "notes_on_the_results": {"notes": ["Relaxed Ca₃ZrSi₂O₉: space group P2_1/c, 60 atoms in the primitive cell, 12.93 Å³ per atom, 3.52 g/cm³", "Neighbours: Ca1 has 7 O (6 at 2.30 to 2.49 and 1 at 3.07 Å). Ca2 has 8 O (7 at 2.31 to 2.67 and 1 at 3.04 Å) and 1 Si at 3.03 Å. Ca3 has 7 O at 2.32 to 2.69 Å. Zr has 6 O at 1.99 to 2.20 Å [ZrO₆ octahedron, uneven bonds, angles 77 to 105°]. Si1 and Si2 have 4 O at 1.61 to 1.67 Å [SiO₄ tetrahedron, angles 98 to 117°]. O1 and O3 have 1 Si at 1.62 to 1.64 Å, 1 Zr at 2.16 to 2.20 Å (Si–O–Zr 115 to 141°) and 2 Ca at 2.42 to 2.57 Å. O2 has 2 Zr at 2.09 and 2.10 Å (101° apart) and 2 Ca at 2.34 and 2.40 Å. O4 has 1 Si at 1.61 Å and 3 Ca (1 at 2.31, 1 at 2.32 and 1 at 3.07 Å). O5 has 1 Si at 1.62 Å, 1 Zr at 2.13 Å (Si–O–Zr 138°) and 2 Ca at 2.49 and 3.04 Å. O6 has 1 Zr at 1.99 Å and 3 Ca (1 at 2.32, 1 at 2.33 and 1 at 2.38 Å). O7 has 1 Si at 1.63 Å and 3 Ca (1 at 2.30, 1 at 2.31 and 1 at 2.43 Å). O8 has 1 Si at 1.61 Å and 3 Ca (1 at 2.32, 1 at 2.36 and 1 at 2.67 Å). O9 has 2 Si at 1.66 and 1.67 Å (146° apart) and 2 Ca at 2.51 and 2.69 Å. The shortest Si–Si distance is 3.18 Å, Zr–Zr 3.24 Å, Zr–Si 3.26 Å, Ca–Zr 3.32 Å and Ca–Ca 3.44 Å.", "Formation energy: −3.206 eV per atom, from fcc Ca (space group Fm-3m), hcp Zr (space group P6_3/mmc), Si (space group Fd-3m) and O₂ molecules.", "Magnetism: no moments survive from a start with parallel spins.", "Band gap (PBEsol): 4.62 eV, indirect, from a point near k = (0.5, 0.22, 0) to Γ. The least direct gap is 4.74 eV, at a point near k = (0.5, 0.33, 0). Here k is in the reciprocal axes of the conventional cell."]}, "run_times": {"this_calculation": ["The learned potential PET-MAD, first guess at the structure, which DFT may not use (60 atoms): 19 s on 4 vCPUs (AMD EPYC).", "PBEsol single point, 2 runs (60 atoms): 22 s (12 k-points, spin-polarised) and 41 s (54 k-points) on 16 vCPUs (Intel Xeon).", "PBEsol relaxation (60 atoms, 12 k-points, 7 steps): 23 s on 16 vCPUs (AMD EPYC).", "PBEsol single point with band energies, 2 runs (60 atoms, 12 k-points): 14 s (bands at 15 k-points) and 49 s (bands at 60 k-points) on 16 vCPUs.", "Together these used 41 vCPU-minutes."]}}